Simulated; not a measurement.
{"formula": "V2CrIr9", "space_group": "P4/mmm", "property": "relaxed structure and formation energy", "method": {"name": "r²SCAN", "program": "dft", "known_error": "On magnetic metals in our tests, it missed measured formation enthalpies by 0.08 eV per atom and volumes by 2% on average. Its competing phases and elements may have used any of our builds. Put on one zero, their energies agreed within 0.13 meV per atom in nine of ten, but about one magnetic run in fifty ended in another state."}, "notes": ["A learned potential took the relaxation's first steps, and DFT finished it. No distortion of lower symmetry was looked for, except any that an order of spins or orbitals brings, so the crystal may be unstable against one.", "The values with spin–orbit coupling rest on a further run, with no atom moved and the spins started along c. All the others leave it out.", "The hull is built from a list of measured and predicted phases of these elements, in the same method. Most of those were relaxed by a learned potential and then loosely by DFT, which in a few left the potential's cell as it was.", "In our tests the cohesive energies of 22 transition metals missed by 0.4 eV per atom on average, and a compound carries its elements' errors in proportion.", "The states at the Fermi level are averaged over about 0.1 eV.", "A label such as Ir1 counts that element's sites, in the structure's order.", "The formation energy is relative to bcc V, antiferromagnetic bcc Cr and fcc Ir.", "Our list of phases has no other structure of this formula, so none was compared.", "r²SCAN puts the magnetic metals Cr, Fe and Co too low in energy beside many of their compounds, so one that has been made can seem unstable, most of all where that element is among its competing phases. In our tests, the formation energies of CoSb, Co₂P, Zr₂Co, HfCo₂, FeGe, FeSi and Cr₃Si lay about 0.1 to 0.2 eV per atom above measured ones, but those of Pt's alloys with Cr or Fe (CrPt₃, FePt, FePt₃ and Fe₃Pt) lay about as far below.", "r²SCAN can give a metal moments that are too large, or that the real one lacks, and can choose the wrong order."], "values": {"formation_energy_eV_per_atom": -0.434, "energy_above_hull_meV_per_atom": 19, "cohesive_energy_eV_per_atom": 6.85, "band_gap_eV": 0.0, "states_at_fermi_level_per_eV_per_atom": 0.64, "unenhanced_sommerfeld_coefficient_mJ_per_K2_per_mol_of_atoms": 1.52, "density_g_per_cm3": 18.86, "volume_Å3_per_atom": 13.82, "magnetic_order": "ferromagnetic", "kind_of_order_is_decided_in_this_method": true, "net_moment_μB_per_formula_unit": 1.79, "formation_energy_with_spin_orbit_eV_per_atom": -0.434, "band_gap_with_spin_orbit_eV": 0.0, "states_at_fermi_level_with_spin_orbit_per_eV_per_atom": 0.68, "dimensions_of_bonding": 3, "is_polar": false, "nearest_neighbours_Å": {"V–Ir": 2.67, "Cr–Ir": 2.69, "Ir–Ir": 2.69}, "neighbours": {"V": "12 Ir (4 at 2.67, 4 at 2.69 and 4 at 2.71 Å) [cuboctahedron]", "Cr": "12 Ir (4 at 2.69 and 8 at 2.71 Å) [cuboctahedron]", "Ir1": "4 Cr at 2.69 Å and 8 Ir at 2.71 Å [cuboctahedron]", "Ir2": "8 Ir at 2.69 Å and 4 V at 2.71 Å [cuboctahedron]", "Ir3": "8 Ir at 2.69 Å and 4 V at 2.69 Å [cuboctahedron]", "Ir4": "2 V at 2.67 Å, 8 Ir (6 at 2.69 and 2 at 2.71 Å) and 2 Cr at 2.71 Å [cuboctahedron]"}, "shortest_distances_of_other_pairs_Å": {"V–Cr": 3.79, "V–V": 3.81, "Cr–Cr": 3.81}, "lowest_mixture_of_other_formulas": [{"formula": "VIr3", "space_group": "P6_3/mmc", "share_of_atoms": 0.667, "formation_energy_eV_per_atom": -0.554, "structure_is_from": "the Materials Project"}, {"formula": "CrIr3", "space_group": "Pm-3m", "share_of_atoms": 0.333, "formation_energy_eV_per_atom": -0.249, "structure_is_from": "the Materials Project"}], "energy_above_that_mixture_meV_per_atom": 19}, "structure": {"cell": {"a": 3.811, "c": 11.424}, "sites": [["V", "2g", 0, 0, 0.3317], ["Cr", "1a", 0, 0, 0], ["Ir", "1c", 0.5, 0.5, 0], ["Ir", "2e", 0, 0.5, 0.5], ["Ir", "2h", 0.5, 0.5, 0.3338], ["Ir", "4i", 0, 0.5, 0.1682]], "relaxed_in": "r²SCAN", "before_relaxation": {"source": "a calculated one from the Alexandria database", "space_group": "P4/mmm", "cell": {"a": 3.834, "c": 11.498}, "sites": [["V", "2g", 0, 0, 0.3324], ["Cr", "1a", 0, 0, 0], ["Ir", "1c", 0.5, 0.5, 0], ["Ir", "2e", 0, 0.5, 0.5], ["Ir", "2h", 0.5, 0.5, 0.3331], ["Ir", "4i", 0, 0.5, 0.1664]]}}, "notes_on_the_results": {"notes": ["The VIr₃ in the mixture lies 19 meV per atom below a measured form, which is in space group Pm-3m (COD 1538096)."]}, "run_times": {"relaxation_and_ground_state": ["The learned potential PET-OMat, first guess at the structure, which DFT may not use (12 atoms): 8 s on 4 vCPUs (Intel Xeon).", "r²SCAN single point, 3 runs (12 atoms): from 9 s (256 k-points, light settings) to 30 s (256 k-points, spin-polarised, light settings) on 4 vCPUs (Intel Xeon), summing to 53 s.", "r²SCAN single point, 9 runs (spin-polarised): from 9 s (12 atoms, 486 k-points) to 39 s (48 atoms, 64 k-points, light settings) on 16 vCPUs, summing to 2.6 min.", "r²SCAN relaxation (12 atoms, 256 k-points, spin-polarised, 5 steps): 17 s on 16 vCPUs (Intel Xeon).", "r²SCAN single point with band energies (12 atoms, 648 k-points, bands at 126 k-points, spin-polarised): 16 s on 16 vCPUs (AMD EPYC).", "r²SCAN single point with density of states (12 atoms, 128 k-points, 1,024-point k-mesh for the density of states, spin-polarised): 11 s on 16 vCPUs (AMD EPYC).", "r²SCAN+SOC single point with density of states (12 atoms, 128 k-points, 1,024-point k-mesh for the density of states): 30 s on 16 vCPUs (AMD EPYC).", "Together these used 65 vCPU-minutes."]}}